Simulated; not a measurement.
{"formula": "WMoTeS3", "space_group": "P3m1", "property": "plasma frequency and Fermi velocity", "method": {"name": "r²SCAN+rVV10", "program": "The DFT code and BoltzTraP2 26.3.1", "known_error": "In our tests on 28 metals, its plasma frequencies missed the measured ones by 13% in the median and were mostly too high, most of all in the magnets Fe and FeSn, at 1.7 and 2.6 times the measured."}, "notes": ["BoltzTraP2 interpolated the bands from 305 irreducible k-points. The sums over the Fermi surface are at 300 K, without spin–orbit coupling. The plasma frequency is Drude's, unscreened. All electrons are taken to have one mean free path λ, which isn't calculated. Correlations that make electrons heavier are left out."], "caution": "Some of these results are doubtful; see the notes after them.", "structure": {"cell": {"a": 3.251, "c": 25.888}, "sites": [["W", "1a", 0, 0, 0], ["W", "1b", "1/3", "2/3", 0.2388], ["Mo", "1a", 0, 0, 0.477], ["Mo", "1b", "1/3", "2/3", 0.7379], ["Te", "1a", 0, 0, 0.6639], ["Te", "1a", 0, 0, 0.8118], ["S", "1a", 0, 0, 0.1795], ["S", "1a", 0, 0, 0.2981], ["S", "1b", "1/3", "2/3", 0.0593], ["S", "1b", "1/3", "2/3", 0.418], ["S", "1b", "1/3", "2/3", 0.5362], ["S", "1b", "1/3", "2/3", 0.9406]], "relaxed_in": "r²SCAN+rVV10", "starting_structure": "a calculated one from the Alexandria database"}, "values": {"plasma_frequency_eV": 0.55, "rms_fermi_velocity_1e5_m_per_s": 1.96, "resistivity_times_mean_free_path_1e-16_ohm_m2": 346, "lowest_plasma_frequency_eV": 0.0, "highest_plasma_frequency_eV": 0.68, "resistivity_times_mean_free_path_along_best_axis_1e-16_ohm_m2": 230, "resistivity_times_mean_free_path_along_worst_axis_1e-16_ohm_m2": null}, "ground_state": {"method": "r²SCAN+rVV10", "program": "dft", "energy_above_hull_meV_per_atom": 65, "magnetic_order": "none"}, "notes_on_the_results": {"notes": ["The plasma frequency is 0.68 eV in the ab plane and 0.00 along c, with a root mean square of 0.55. On their own k-mesh, these sums have 0.060 states per eV and atom at the Fermi level.", "The resistivity times λ is 230 × 10⁻¹⁶ Ω m² in the ab plane and over 100000 along c, with a harmonic mean of 346. A product of over 999 isn't given as a value, since it is only rough, and the k-mesh's noise can make it far too low.", "A plasma frequency under 0.2 eV may be mostly the k-mesh's noise.", "In this method it has few carriers, whose number rests on a slight overlap of the bands, so these figures are only rough.", "The remaining notes are on the crystal's structure and ground state.", "The ground state's bands, in r²SCAN+rVV10, touch or overlap only slightly, and that functional can close a real gap."]}, "run_times": {"this_property": ["r²SCAN+rVV10 single point with band energies, 5 runs (12 atoms, 225 k-points): from 12 s (bands at 48 k-points) to 40 s (bands at 305 k-points) on 16 vCPUs (AMD EPYC), summing to 2.2 min.", "BoltzTraP2, band interpolation and Boltzmann transport, 3 runs (12 atoms, 4 bands): from 2 s (48 irreducible k-points) to 2 s (305 irreducible k-points) on 4 vCPUs (Intel Xeon), summing to 6 s.", "Together these used 36 vCPU-minutes."]}}